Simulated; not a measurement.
{"formula": "AgBiOS", "space_group": "P4/nmm", "property": "effective masses", "method": {"name": "r²SCAN without spin–orbit coupling or phonons, as the bare bands' conductivity masses, averaged over each edge's carriers at 300 K", "program": "The DFT code and BoltzTraP2 26.3.1", "known_error": "Without spin–orbit coupling, masses in compounds of Tl, Pb, Bi, Po or At can be far off, and in our tests on two lead chalcogenides were about four times the measured ones or more."}, "notes": ["A carrier's mass is the harmonic mean over directions.", "The distance to the next band is the least at one k-point, among the states within 0.1 eV of the edge.", "Spin–orbit coupling on its heavy atoms can change the masses markedly.", "Coordinates of k are in the reciprocal axes of the conventional cell.", "The remaining notes are on the crystal's structure and ground state.", "r²SCAN puts Cu's and Ag's filled d levels too high, so such a compound's gap is typically 0.6 to 1.1 eV too narrow, and can close.", "With spin–orbit coupling a gap in r²SCAN is usually too narrow, so it needn't be nearer the real one than the gap without."], "values": {"electron_mass_mₑ": 0.29, "electron_masses_by_direction_mₑ": {"in the ab plane": 0.25, "along c": 0.43}, "electron_density_of_states_mass_mₑ": 0.28, "effective_density_of_conduction_states_at_300_K_per_cm3": 3.7e+18, "conduction_bottom_at": "Z", "distance_to_the_next_conduction_band_eV": 0.44, "hole_mass_mₑ": 0.64, "hole_masses_by_direction_mₑ": {"in the ab plane": 0.52, "along c": 1.2}, "hole_density_of_states_mass_mₑ": 2.1, "effective_density_of_valence_states_at_300_K_per_cm3": 7.7e+19, "valence_top_at": "near k = (0.19, 0.19, 0)", "distance_to_the_next_valence_band_eV": 0.58}, "structure": {"origin_choice": 2, "cell": {"a": 3.941, "c": 9.201}, "sites": [["Ag", "2a", 0.75, 0.25, 0], ["Bi", "2c", 0.25, 0.25, 0.3648], ["O", "2b", 0.75, 0.25, 0.5], ["S", "2c", 0.25, 0.25, 0.8015]], "relaxed_in": "r²SCAN", "starting_structure": "a calculated one, made by putting other elements into a structure from the Materials Project or the Crystallography Open Database and relaxing it with the learned potential PET-OMat"}, "ground_state": {"method": "r²SCAN", "program": "dft", "energy_above_hull_meV_per_atom": 11, "magnetic_order": "none"}, "notes_on_the_results": {"notes": ["The remaining notes are on the crystal's structure and ground state.", "The crystal lies 11 meV per atom above another structure of this formula, one from our own calculations in space group Pcca."]}, "run_times": {"this_property": ["r²SCAN single point with band energies, 2 runs (8 atoms, 192 k-points): 8 s (bands at 1 k-point) and 16 s (bands at 50 k-points) on 4 vCPUs (AMD EPYC).", "r²SCAN single point with band energies, 5 runs (8 atoms, 192 k-points): from 7 s (bands at 208 k-points) to 9 s (bands at 224 k-points) on 16 vCPUs, summing to 41 s.", "BoltzTraP2, band interpolation and Boltzmann transport (8 atoms, 3 bands, 696 irreducible k-points): 30 s on 4 vCPUs (AMD EPYC).", "Together these used 15 vCPU-minutes."]}}